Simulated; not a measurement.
{"formula": "Ra3Ca2Si2N6", "space_group": "C2/c", "property": "electric field gradients and quadrupole couplings", "method": {"name": "r²SCAN", "program": "dft", "known_error": "In our tests on 74 crystals, 83 quadrupole couplings of various elements lay typically 10% from the measured ones, and within 25% four times in five, though small ones can be far off."}, "notes": ["The gradients are for atoms at rest. Vzz is the tensor's principal value of largest size. A coupling is the size of eQVzz/h, for the isotope's tabulated quadrupole moment Q (Stone, IAEA, INDC(NDS)-0833, 2021). A site's number counts its element's sites in the structure's order.", "We haven't compared a gradient at Ra1 and Ra2 with measurement, so the known error doesn't cover it.", "The values leave out spin–orbit coupling.", "The remaining notes are on the crystal's structure and ground state.", "Nearly all the compounds of Ra from which the hull is built are copies of like elements' compounds, so a missing competing phase is likelier than usual.", "The gap in r²SCAN is typically 20 to 30% too narrow, by our tests."], "caution": "Some of these results are doubtful; see the notes after them.", "values": {"sites": {"Ra1": {"Vzz_1e21_V_per_m2": 11.3, "asymmetry": 0.49}, "Ra2": {"Vzz_1e21_V_per_m2": -27.2, "asymmetry": 0.84}, "Ca": {"Vzz_1e21_V_per_m2": 5.85, "asymmetry": 0.48, "isotope": "43Ca", "quadrupole_coupling_size_MHz": 5.77, "highest_NQR_line_MHz": 1.21}, "Si": {"Vzz_1e21_V_per_m2": 2.79, "asymmetry": 0.3}, "N1": {"Vzz_1e21_V_per_m2": -1.86, "asymmetry": 0.2, "Vzz_axis": "at 85° to its shortest bond (to Si)", "isotope": "14N", "quadrupole_coupling_size_MHz": 0.919, "highest_NQR_line_MHz": 0.736}, "N2": {"Vzz_1e21_V_per_m2": 1.72, "asymmetry": 0.86, "Vzz_axis": "at 64° to its shortest bond (to Si)", "isotope": "14N", "quadrupole_coupling_size_MHz": 0.851, "highest_NQR_line_MHz": 0.822}, "N3": {"Vzz_1e21_V_per_m2": -1.7, "asymmetry": 0.76, "Vzz_axis": "at 52° to its shortest bond (to Si)", "isotope": "14N", "quadrupole_coupling_size_MHz": 0.841, "highest_NQR_line_MHz": 0.791}}}, "structure": {"cell": {"a": 10.18, "b": 7.02, "c": 13.566, "beta": 102.95}, "sites": [["Ra", "4e", 0, 0.0847, 0.25], ["Ra", "8f", 0.0624, 0.2412, 0.9947], ["Ca", "8f", 0.1494, 0.4482, 0.7216], ["Si", "8f", 0.2211, 0.3442, 0.4194], ["N", "8f", 0.0662, 0.4522, 0.3694], ["N", "8f", 0.1722, 0.1236, 0.6639], ["N", "8f", 0.2066, 0.0947, 0.4498]], "relaxed_in": "r²SCAN", "starting_structure": "a guess, made by putting other elements into another crystal's structure, with its cell estimated from like compounds, by learned potentials and a fit to DFT's volumes"}, "ground_state": {"method": "r²SCAN", "program": "dft", "energy_above_hull_meV_per_atom": 0, "magnetic_order": "none"}, "notes_on_the_results": {"notes": ["By Löwdin's projections, N1's p orbital along the axis of Vzz holds 1.52 electrons, and the two across it 1.44 each on average; N2's p orbital along the axis of Vzz holds 1.44 electrons, and the two across it 1.47 each on average; N3's p orbital along the axis of Vzz holds 1.51 electrons, and the two across it 1.45 each on average. These counts move charge from anions to cations, so they compare only between sites with like neighbours, and to about 0.03 electron. In our tests an imbalance of under 0.2 electron followed the gradient poorly.", "Where the asymmetry is near 1, Vzz's sign and axis say little."]}, "run_times": {"this_property": ["r²SCAN single point with electric field gradients (26 atoms, 100 k-points): 9 s on 16 vCPUs (AMD EPYC).", "r²SCAN single point (26 atoms, 100 k-points): 33 s on 16 vCPUs (Intel Xeon).", "Together these used 11 vCPU-minutes."]}}